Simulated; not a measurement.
{"formula": "Rb4Np3PuO12", "space_group": "C2/m", "property": "Mössbauer parameters", "of": {"nucleus": "237Np"}, "method": {"name": "r²SCAN", "program": "dft", "known_error": "In our tests its isomer shifts missed 6 measured ones by 6 mm/s on average, of a range of 92."}, "notes": ["The parameters are for atoms at rest. They are calculated with harder PAW data than usual. Velocities are for the γ ray of 59.54 keV. They are calculated without the U, on the structure and in the magnetic order that r²SCAN+U gave. The coupling is eQVzz, for the ground level's tabulated quadrupole moment Q of +3886 mb (Stone, IAEA, INDC(NDS)-0833, 2021). A site's number counts its element's sites in the structure's order.", "The isomer shift is against NpAl₂, from the density at the nucleus by a straight line that is fitted to the measured shifts of 6 sites. So few sites, of which only one is in a metal, make the known error itself unsure. The one of Np(VI) was missed by 16 mm/s when it was left out of the fit. We haven't compared this nucleus's calculated couplings with measured ones.", "Spin–orbit coupling is left out, which can move the gradients at and beside Np and Pu. In our tests it moved some heavy elements' by next to nothing, and Bi's in Bi₂Se₃ by over half.", "The gradients are those of the magnetic state, whose order, uneven filling of the orbitals or slight distortion can give a site a gradient or an asymmetry that the structure's symmetry forbids.", "The line was fitted to shifts from −57 to +35 mm/s, so one outside that range may be further off.", "The remaining notes are on the crystal's structure and ground state.", "The ground state's moments on neptunium and plutonium are the spins alone, without the orbital moments that spin–orbit coupling brings. The real moments on neptunium and plutonium, and their order, may be quite different, or they may vanish.", "r²SCAN+U can choose the wrong magnetic order, or give one to a crystal that really has none.", "With a U, an order of the f orbitals can distort a crystal far more than it really does."], "caution": "The crystal's structure or ground state is in some doubt; see the notes after the results.", "structure": {"cell": {"a": 8.645, "b": 12.226, "c": 7.501, "beta": 124.99}, "sites": [["Rb", "2a", 0, 0, 0], ["Rb", "2b", 0, 0.5, 0], ["Rb", "4f", 0.25, 0.25, 0.5], ["Np", "2c", 0, 0, 0.5], ["Np", "4e", 0.25, 0.25, 0], ["Pu", "2d", 0, 0.5, 0.5], ["O", "4g", 0, 0.2516, 0], ["O", "4i", 0.2509, 0, 0.4995], ["O", "8j", 0.1168, 0.1179, 0.7343], ["O", "8j", 0.1332, 0.3688, 0.7684]], "relaxed_in": "r²SCAN+U (U = 1 eV on Np and 1 eV on Pu)", "starting_structure": "a calculated one from the Alexandria database"}, "values": {"sites": {"Np1": {"isomer_shift_mm_per_s": -58, "quadrupole_coupling_mm_per_s": null}, "Np2": {"isomer_shift_mm_per_s": -35, "quadrupole_coupling_mm_per_s": null}}, "mean_isomer_shift_mm_per_s": -43}, "ground_state": {"method": "r²SCAN+U", "program": "dft", "energy_above_hull_meV_per_atom": 50, "magnetic_order": "antiferromagnetic", "kind_of_order_is_decided_in_this_method": false}, "notes_on_the_results": {"notes": ["At Np1 the calculation gives a quadrupole coupling eQVzz of +7.40 mm/s, from Vzz = +3.78 at 49° to its shortest bond (to O) and η = 0.31, with Vzz in 10²¹ V/m².", "At Np2 the calculation gives a quadrupole coupling eQVzz of −26.86 mm/s, from Vzz = −13.7 at 74° to its shortest bond (to O) and η = 0.56, with Vzz in 10²¹ V/m².", "No quadrupole coupling is given as a value, since the f shell may be partly filled, and this calculation can't be relied on for which of its orbitals are filled.", "No hyperfine field is given, since at Np it usually comes mostly from the 5f electrons' orbital moment, which needs spin–orbit coupling.", "The remaining notes are on the crystal's structure and ground state.", "The crystal's structure is within 0.1 Å of space group I4/mmm.", "The crystal's relaxation began in space group Im-3m with 20 atoms in the primitive cell, and didn't keep that symmetry.", "The magnetic order is undecided, since the lowest states are too close to rank with confidence.", "The gap depends on the order: in r²SCAN+U and on the same k-points, another state, with a net moment of 9.0 μB per formula unit, has a gap that is 0.22 eV narrower.", "The electrons with a U may settle in several states, and this is the lowest that a search found in this cell."]}, "run_times": {"this_property": ["r²SCAN single point, 2 runs (40 atoms, spin-polarised): 88 s (16 k-points) and 1.8 min (54 k-points) on 16 vCPUs.", "r²SCAN single point with electric field gradients (40 atoms, 54 k-points, spin-polarised, 800 eV cutoff): 16 min on 16 vCPUs (Intel Xeon).", "Together these used 5.0 vCPU-hours."]}}